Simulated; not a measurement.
{"formula": "NiO", "space_group": "Fm-3m", "property": "the optical frequencies, with the atoms that move in each", "method": {"name": "lattice dynamics at Γ, starting from the crystal as relaxed in revPBE+D3", "program": "our DFT code", "run_in": "revPBE+D3", "as_run": ["Our DFT code calculated the vibrations at Γ by perturbation theory in revPBE+D3, for the relaxed crystal, in its magnetic order and averaged over that order's domains."], "in_general": "The harmonic frequencies at the zone centre of the primitive cell are calculated in the ground state's own method and magnetic order, for a metal or an insulator. They leave out the longitudinal shift, anharmonicity and the rest of the zone, so they can't show that a crystal is stable. Against 15 or more crystals' measurements, r²SCAN's and HSE06's highest frequency was typically 2 or 3% off, more if soft. Our DFT code gives the force constants, or VASP the forces on displaced atoms, from which our own scripts take them. The scripts impose the crystal's symmetry and the acoustic sum rule, and find the modes."}, "notes": ["Our DFT code calculated the vibrations at Γ by perturbation theory in revPBE+D3, for the relaxed crystal, in its magnetic order and averaged over that order's domains."], "caution": "Some of these results are doubtful; see the notes after them.", "values": {"lowest_optical_vibration_at_Γ_in_cm⁻¹": 347, "highest_vibration_at_Γ_without_the_longitudinal_shift_in_cm⁻¹": 347}, "structure": {"cell": {"a": 4.178}, "sites": [["Ni", "4a", 0, 0, 0], ["O", "4b", 0.5, 0.5, 0.5]], "relaxed_in": "revPBE+D3", "starting_structure": "a measured one from the Crystallography Open Database"}, "notes_on_the_results": {"notes": ["Optical vibrations at Γ in cm⁻¹: 347 (×3). Its kinetic energy is 79% O and 21% Ni. In a polar crystal these are the transverse frequencies.", "Each element's frequency in cm⁻¹, if one of its atoms moved in every primitive cell, all in step, with the other atoms held, as a root mean square over sites and directions: Ni 161 and O 308. That leaves out the forces between an atom and its own copies, the nearest 3.0 Å away, so an atom that moved alone could be far faster. The root mean square of all the frequencies at Γ, with the three acoustic ones as zero, is 245 cm⁻¹."], "on_the_method": {"caveats": ["D3's coefficients change steeply with this crystal's size, which may have given it a false cell, energy, modulus or magnetic order."]}}, "run_times": {"this_calculation": ["Our DFT code, revPBE+D3 DFPT Γ-point phonons with their ground state (4 atoms, 784 k-points, spin-polarised): 24 s on 16 vCPUs (Intel Xeon)."]}}